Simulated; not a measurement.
{"formula": "VRuRhGa", "space_group": "F-43m", "property": "optical response and colour of a metal", "method": {"name": "r²SCAN", "program": "dft", "known_error": "In our tests on 21 metals, its reflectance near 633 nm missed the measured one by 4 percentage points in the median, but by 19 to 28 in copper, TiN and AuAl₂, and in an earlier test by 38 in VN."}, "notes": ["The spectrum is that of independent particles, without local fields or spin–orbit coupling. The free electrons' damping isn't calculated, but taken as 0.1 eV. The transitions between bands are smeared by 0.1 eV, and their lifetimes, which would smooth peaks and dips, are left out.", "A reflectance is a flat surface's at normal incidence, and the colour is that of its mirror reflection in daylight. They and ε are means over polarisations. The film is free-standing and has that mean ε, and the sunlight is AM1.5G. The sphere is far smaller than the wavelength, and a value for a range is a mean over photon energy.", "These are the figures of the magnetic order that is given, and can change much with that order. The plasma energy and colour can be far off if the moments are false.", "The lowest plasmon is taken as the first energy at which ε₁ rises through zero with an ε₂ under 2, or under 5 if that zero is sharp. The strongest peak of energy loss can lie far higher. Over 8 eV ε₁ often grazes zero, so the plasmon can be many eV wide, and another zero could have counted. Its energy hasn't been tested against measurement.", "The remaining notes are on the crystal's structure and ground state.", "r²SCAN can give a metal moments that are too large, or that the real one lacks, and can choose the wrong order."], "structure": {"cell": {"a": 5.994}, "sites": [["V", "4a", 0, 0, 0], ["Ru", "4c", 0.25, 0.25, 0.25], ["Rh", "4d", 0.75, 0.75, 0.75], ["Ga", "4b", 0.5, 0.5, 0.5]], "relaxed_in": "r²SCAN", "starting_structure": "a calculated one from the Alexandria database"}, "values": {"unscreened_plasma_energy_of_free_electrons_eV": 2.1, "lowest_plasmon_eV": 15.39, "interband_onset_eV": null, "reflectance_percent": {"450 nm": 54, "550 nm": 56, "633 nm": 57, "650 nm": 57}, "permittivity_at_633_nm": {"ε1": 15, "ε2": 33}, "interband_ε2": {"0.5 eV": 46, "0.75 eV": 25, "1 eV": 25, "1.25 eV": 25, "1.5 eV": 29, "2 eV": 32, "3 eV": 33, "5 eV": 9.7}, "colour_CIELAB": {"L*": 80, "a*": 1, "b*": 1, "C*": 1}, "sunlight_absorbed_by_an_opaque_piece_percent": 44, "daylight_through_a_10_nm_film_percent": 14, "absorption_of_a_small_sphere_in_water_um2_per_um3": {"400 to 700 nm": 7.3, "700 to 1350 nm": 2.6}, "mean_interband_ε2_from_800_to_2500_nm": 28}, "ground_state": {"method": "r²SCAN", "program": "dft", "energy_above_hull_meV_per_atom": 49, "magnetic_order": "ferromagnetic"}, "notes_on_the_results": {"notes": ["The mean ε₁ first rises through zero at 0.29 eV, but with an ε₂ of 68 that is too damped to count as a plasmon. The lowest zero that is sharp, or has little loss, is the plasmon at 15.39 eV.", "Up to 8 eV, the mean ε₂ of the transitions between bands has local peaks of 33 at 1.9 eV and 34 at 3.0 eV. It is already over 1 at 0.3 eV, the lowest energy that is looked at, so no onset is given. A clear window, in which it stays under 1 just above the plasmon, is looked for only where the plasmon lies under 5 eV.", "The absorption of a small sphere of it in water has no strong, clear peak between 0.5 and 5 eV, but rises to 50 μm² per μm³ by 5 eV. The sphere's plasmon needs ε₁ near −3.5 and a small ε₂."]}, "run_times": {"this_property": ["r²SCAN single point with independent-particle optics (4 atoms, 16×16×16 k-mesh, 64 bands, k·p interpolation between the k-points, spin-polarised): 87 s on 4 vCPUs (AMD EPYC)."]}}